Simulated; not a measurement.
{"film": "amorphous Ga–Zn oxide (Ga:Zn = 2:1)", "defect": "one H in an oxygen vacancy", "method": "Plane-wave PAW DFT in VASP 6.6.1, with the potentials In_d, Ga_d_GW, Zn, O and H, at 450 eV, in a periodic amorphous cell of about 72 metal atoms, made self-consistent at the one k-point (¼, ¼, ¼). Each run begins with a rough one in PBEsol, which in a charged cell gives a BRMIX warning, as it starts from neutral atoms. Every run is a single point at a structure that r²SCAN relaxed in our DFT code, in a cell that a learned potential had quenched. A defect's structure is a minimum from a search about one site. It needn't be the lowest there, nor its charge the stable one. The cell has one defect for about 100 O, and a uniform background cancels any charge. Its O are matched to the perfect film's by the least movement, which also names any vacant site, and a distance from the defect is from the nearest of that site and its H. r²SCAN and LAK are meta-GGAs, and HSE06 is a screened hybrid. A shift is a core electron's binding energy, as XPS sees it, less its element's mean in the perfect cell. An initial-state shift has no hole, and is that of the depth of r²SCAN's 1s level, for the metals too. A shift with the hole comes from the cost in total energy of taking an electron from one atom's O 1s, In 3d, Ga 2p or Zn 2p shell and out of the cell, while the valence electrons relax, without spin, and the atoms and the other core electrons are held. That cost less the 1s level's depth is set against its mean over eight O, or two atoms of that metal, drawn at random from the perfect cell, and the difference is added to the initial-state shift. A defect's cell is aligned with the perfect one on the levels of the half of the atoms that lie furthest from the defect. The atoms described are any hydroxyl's O, the nearest metal to any H on metal and, where electrons are trapped, the nearby metal or pair of metals whose spheres gain most s electrons in r²SCAN. Beside an H, those must also match the metals that hold the electrons in our DFT code. If that leaves no O or no metal, the most changed one is added, which is that within 4 Å whose 1s level the defect moves most, up or down. In, Ga and Zn count as bonded to O within 2.65, 2.35 and 2.5 Å, and to H within 2.45, 2.2 and 2.25, and H to O within 1.3.", "film's_making": "The film is modelled by 8 cubic, periodic and stoichiometric cells of 168 atoms, with no surface and no hydrogen of their own. A learned potential cooled each from a melt, at 10 K/ps from 1,900 to 700 K, at no pressure. r²SCAN relaxed the cells to zero pressure, though a cube keeps a shear stress of about 1 GPa, and aged them: it put a vacancy (neutral, and +2) or a proton at each O, or a hydride beside each metal atom, relaxed, undid that and relaxed again, and kept any form that was over 0.04 eV lower with no O–O or metal–metal bond. A wider search can still find lower ones. A sputtered or ALD film isn't made so, and its structure may differ.", "known_errors": "An initial-state shift can have the wrong sign beside a defect: in our first 450 or so defects, r²SCAN's hole added 0.4 to 1.0 eV at a hydroxyl, and took 0.3 to 1.0 eV from a metal with trapped electrons, 0.2 ± 0.1 from a hydride's metal and 0.1 ± 0.2 from an O beside a vacancy. Beside a charged defect that was alone, with no free carriers, the shifts would be roughly 0.2 eV higher for each positive charge and lower for each negative one, which can be 100% of them, and that isn't added. The few drawn atoms leave the zero of the shifts with a hole unsure by about 0.04 eV, or 8% of a shift of 0.5 eV. In five defects' cells, a cutoff of 600 eV or four k-points moved r²SCAN's shifts by at most 0.01 eV, or 2% of their mean size. Between gases, such shifts were within about 5% of those of PySCF with all electrons, though each metal had only two or three gases. No larger cell was tried, and no second code has repeated a film.", "lab_check": "Against hydroxyls' measured O 1s shifts in eight crystalline hydroxides and oxyhydroxides, r²SCAN's were 14% (0.16 eV) off on average, mostly too small, which passes our bar of 25%. LAK's and HSE06's were 12% off. In amorphous InGaZnO₄, ZnGa₂O₄ and ZnAl₂O₄, seven separations of O 1s from a metal's line, less the same in that metal's own oxide, were 92% (0.23 eV) off in r²SCAN, which misses that bar, though the sources themselves scatter by 0.1 to 0.3 eV. The shifts of metal–metal bonds in GaSe and InSe had the right sign and were 33% too small, but are too few for a test. No shift at a vacancy or a hydride was checked.", "series": "XPS shifts: single H atoms in oxygen vacancies in amorphous Ga–Zn oxide (Ga:Zn = 2:1)", "cell": {"name": "cell 5, site 152", "atoms_with_no_defect": "Ga48 Zn24 O96", "side_Å": 12.79, "film's_density_g/cm³": 5.08}, "charge": "−1", "hydrogen_is": "H on metal", "metals_about_the_vacant_site_in_the_perfect_film": "Ga2Zn", "atoms_within_4_Å_of_the_defect_or_described_below,_by_their_numbers_in_this_cell,_xyz_in_Å": "the vacant site: -0.29 -0.50 -3.48; H 167: 0.00 0.00 0.00; Ga 12: 0.33 0.12 -2.56; Ga 10: 0.28 -0.91 1.22; Ga 9: 0.65 -0.35 -4.96; O 86: -1.15 -0.76 -1.92; Zn 48: -1.96 0.01 -0.29; Zn 58: -2.27 -1.16 -3.40; O 81: 1.96 0.04 -1.61; Zn 49: -0.08 1.89 1.83; O 89: -1.90 0.90 1.63; O 128: 0.54 0.23 2.67; O 151: 1.57 2.19 0.66; O 144: 0.08 1.94 -2.07; O 127: -2.62 0.26 -4.92; O 166: -0.26 -1.77 -6.03; O 113: -1.09 -2.09 1.71; O 124: 1.52 -2.23 1.37; O 116: -0.07 1.16 -6.05; Ga 21: -1.60 1.80 -5.23; O 115: -2.20 -2.99 -4.16; O 96: 2.36 -0.98 -5.24; O 131: -2.84 1.54 -1.19; Ga 31: -0.95 -3.35 -5.40; O 75: 2.24 1.84 -4.09; Ga 41: 1.04 3.32 -0.69; Zn 63: 3.24 1.29 1.01; O 150: -0.94 3.11 -4.04; O 164: -3.38 -1.54 -0.22; Ga 32: 3.33 -1.13 -1.38; Ga 0: -1.67 2.75 -1.97; O 107: -0.83 3.67 -0.49; Ga 11: 0.93 3.17 -3.78; O 139: 0.48 -4.24 -4.57; Zn 61: 3.18 1.24 -2.59; O 132: -4.14 -1.35 -2.88", "about_this_form": ["Its H is bonded as at charge +1, and metals nearby trap the two further electrons. Except in Ga-rich films with no In, such forms nearly always lie over their site's form at +1 in HSE06, even with the Fermi level at the conduction edge."], "atoms": [{"line": "O 1s of atom 86", "is": "the most changed O within 4 Å", "neighbours_(and_how_many_O_each_metal_has)": "Ga at 1.83 Å (3 O), Zn at 1.90 Å (4 O), Zn at 1.97 Å (4 O)", "from_the_defect_Å": 1.8, "in_the_perfect_film": "Ga at 1.81 Å (4 O), Ga at 1.81 Å (4 O), Zn at 1.94 Å (4 O)", "moved_from_there_Å": 1.66, "initial-state_shift_in_r²SCAN_eV": -0.96, "of_which_the_change_from_the_perfect_film_eV": -0.97, "shift_with_the_hole_eV": {"r²SCAN": -1.25, "LAK": -1.32, "HSE06": -1.31}}, {"line": "Ga 2p of atom 10", "is": "the nearest metal to an H on metal", "neighbours": "O at 1.82, 1.87 and 1.88 Å; H at 1.54 Å; nearest metal Ga at 2.72 Å", "from_the_defect_Å": 1.54, "in_the_perfect_film": "O at 1.81, 1.81, 1.84 and 1.88 Å; nearest metal Ga at 2.71 Å", "moved_from_there_Å": 0.12, "initial-state_shift_in_r²SCAN_eV": -0.25, "of_which_the_change_from_the_perfect_film_eV": 0.04, "shift_with_the_hole_eV": {"r²SCAN": -0.45, "LAK": -0.45, "HSE06": -0.48}}, {"line": "Ga 2p of atom 9", "is": "a metal with a share of the trapped electrons", "neighbours": "O at 1.85, 2.00 and 2.00 Å; nearest metal Ga at 2.47 Å", "from_the_defect_Å": 1.76, "in_the_perfect_film": "O at 1.80, 1.86, 1.90 and 1.93 Å; nearest metal Ga at 3.09 Å", "moved_from_there_Å": 0.18, "s_electrons_gained_in_r²SCAN": 0.13, "initial-state_shift_in_r²SCAN_eV": -0.01, "of_which_the_change_from_the_perfect_film_eV": -0.32, "shift_with_the_hole_eV": {"r²SCAN": -0.42, "LAK": -0.41, "HSE06": -0.44}}, {"line": "Ga 2p of atom 12", "is": "a metal with a share of the trapped electrons", "neighbours": "O at 1.83, 1.89 and 1.90 Å; nearest metal Ga at 2.47 Å", "from_the_defect_Å": 1.27, "in_the_perfect_film": "O at 1.81, 1.82, 1.82 and 1.85 Å; nearest metal Zn at 3.14 Å", "moved_from_there_Å": 0.66, "s_electrons_gained_in_r²SCAN": 0.08, "initial-state_shift_in_r²SCAN_eV": -0.51, "of_which_the_change_from_the_perfect_film_eV": -0.2, "shift_with_the_hole_eV": {"r²SCAN": -0.93, "LAK": -0.98, "HSE06": -0.98}}], "other_atoms_within_4_Å": {"columns": "the atom (and its neighbours), its distance from the defect in Å, its initial-state shift in r²SCAN, and the change in that from the perfect film, in eV", "rows": ["Zn 48 (4 O and 1 H, was 4 O) 1.98 -0.04 0.06", "Zn 58 (4 O) 2.09 -0.53 -0.53", "O 81 (Ga2Zn) 2.54 -0.27 -0.28", "Zn 49 (4 O) 2.63 0.01 -0.02", "O 89 (GaZn2) 2.66 -0.54 -0.15", "O 128 (Ga2Zn) 2.74 -0.22 -0.18", "O 151 (GaZn2) 2.77 -0.21 0.04", "O 144 (Ga4) 2.84 -0.56 -0.21", "O 127 (GaZn3) 2.84 0.03 -0.03", "O 166 (Ga3) 2.85 0.17 -0.24", "O 113 (Ga2Zn) 2.92 -0.34 -0.02", "O 124 (Ga3) 3.03 -0.73 -0.04", "O 116 (Ga2Zn) 3.06 0.17 -0.34", "Ga 21 (4 O) 3.17 0.19 -0.14", "O 115 (GaZn2) 3.21 -0.48 -0.05", "O 96 (Ga3) 3.22 -0.66 -0.29", "O 131 (GaZn2) 3.45 -0.43 -0.29", "Ga 31 (4 O) 3.50 0.17 -0.05", "O 75 (Ga2Zn) 3.50 -0.33 -0.12", "Ga 41 (5 O) 3.55 0.03 0.10", "Zn 63 (4 O) 3.63 0.54 0.00", "O 150 (Ga3Zn) 3.71 0.25 -0.17", "O 164 (Ga2Zn2) 3.72 0.23 -0.11", "Ga 32 (4 O) 3.78 0.02 -0.06", "Ga 0 (5 O) 3.78 0.07 -0.10", "O 107 (Ga3) 3.79 0.12 0.03", "Ga 11 (5 O) 3.87 -0.07 -0.04", "O 139 (Ga3) 3.97 0.36 -0.03", "Zn 61 (4 O) 3.98 0.15 0.01", "O 132 (Ga2Zn) 3.99 -0.52 -0.26"]}, "initial-state_shifts_in_r²SCAN_of_the_cell's_95_O": {"mean_change_from_the_perfect_film_of_the_20_within_4_Å_eV": -0.18, "greatest_eV": {"here": 0.86, "at_the_same_sites_in_the_perfect_film": 0.9}, "number_over_+0.8_eV": {"here": 1, "at_the_same_sites_in_the_perfect_film": 1}}, "rough_addition_to_the_shifts_beside_the_defect_if_it_were_alone,_with_no_background_or_free_carriers,_as_a_point_charge_in_the_film's_calculated_static_permittivity_eV": -0.26, "mean_seconds_for_one_hole_on_16_vCPUs,_with_the_last_two_starting_from_r²SCAN's_orbitals": {"the start in PBEsol": 300, "r²SCAN": 374, "LAK": 405, "HSE06": 3152}, "run_times": ["r²SCAN ground state, with core levels and field gradients, in VASP, 2 runs (168 atoms): 680 to 681 s each on 16 vCPUs (AMD EPYC).", "single points with a core hole in r²SCAN, then LAK, then HSE06, in VASP, 4 runs (168 atoms): 3,526 to 5,023 s each on 16 vCPUs (AMD EPYC).", "LAK ground state, with core levels and field gradients, in VASP (168 atoms): 576 s on 16 vCPUs (Intel Xeon).", "HSE06 ground state, with core levels and field gradients, in VASP (168 atoms): 4,798 s on 16 vCPUs (AMD EPYC)."]}